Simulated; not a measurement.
{"property": "adsorption energy", "adsorbate": "Ti(OiPr)4", "adsorbate_name": "tetraisopropoxotitanium", "adsorbate_formula": "C12H28O4Ti", "surface": "bare β-Ga₂O₃(010)", "series": ["Adsorption of compounds of Ti on bare β-Ga₂O₃(010), changing the ligands", "Adsorption of Ti(OiPr)4 on bare oxides, changing the oxide", "Adsorption of Ti(OiPr)4 on β-Ga₂O₃(010), changing how the surface is ended"], "definition": "The energy of the slab with one adsorbate, less those of the relaxed clean slab and the free adsorbate, so that a negative one means binding. It has no zero-point, thermal or spin–orbit term.", "method": "Plane-wave PAW DFT, with a dipole correction and Gaussian smearing of 0.01 eV, extrapolated to none. r²SCAN+rVV10 relaxed the slabs at a cutoff of 570 eV with the Γ point. rev-vdW-DF2, RPBE-D3, HSE06-D3 and ωB97M-V are self-consistent single points on those structures, at 510 eV (570 for ωB97M-V). D3 is the dftd3 library's, with zero damping for RPBE and Becke–Johnson damping for HSE06. The free adsorbate is in a box, at Γ, relaxed from a conformer that the learned potential OrbMol chose. The DFT code's cutoffs are the middle of a smooth edge, and its single points have its search for lower electronic states. The slab's runs have no spin, and that with the adsorbate was tested for a magnetic state.", "slab": "The slab was cut from the bulk crystal, with 6 planes, of which the lowest 2 are held. Its back is bare and relaxed. Its pattern was then repeated in a wider cell. Its cell has 72 Ga and 108 O, and one adsorbate on one side, which is 0.49 per nm².", "search": "The learned potential PET-MAD with D3 and another learned potential proposed poses from 240 starts and 48 further moves. DFT took a few steps in 10 trials, and went on to relax 2. The search was for the whole molecule, and didn't look for its reactions, whose products may lie much lower. Starts were put in contact, so a barrier may lie between the gas and a structure here.", "known_errors": "Against 25 measured energies of small molecules on bare MgO, TiO₂ and ZnO, r²SCAN+rVV10 passed our check. It missed them by 0.12 eV on average (20% of their mean), always binding too strongly, and changes between like cases by 0.08 eV (23%). The other methods' errors in the energies were 9% in rev-vdW-DF2, 17% in RPBE-D3, 24% in HSE06-D3 and 19% in ωB97M-V. None of those adsorbates had Ti, so this case counts as unchecked. In 76 adsorptions of molecules on silicon and, less often, its oxide and nitride, mostly weak ones, the mean differences from our values corrected to CCSD(T) were 8% (0.05 eV) for r²SCAN+rVV10, 10% for rev-vdW-DF2, 12% for ωB97M-V, 15% for RPBE-D3 and 17% for HSE06-D3. In 70 random cases, two searches that were at least as thorough as this one differed by over 0.05 eV in five (by up to 1.2 eV, or about 50%), and in a sixth only one of them found a minimum with the molecule whole. So a lower structure is missed in a few per cent or more. In 25 cases, 1.3 to 2 times the area moved the energy by 0.02 eV on average (1%), and 0.19 at most. In 27 cases on nine crystalline faces, a slab half as thick again moved it by 0.01 eV on average (1%) and 0.08 at most, but on rutile TiO₂(110) the thickness moved it by up to 0.3 eV (12%).", "notes": ["The energies here count from a higher, metastable form."], "adsorption_energy_eV": {"r²SCAN+rVV10": -4.93, "rev-vdW-DF2": -4.04, "RPBE-D3": -3.65, "HSE06-D3": -4.84, "ωB97M-V": -5.05}, "agreement": "The 5 functionals agree on the sign. They span 1.40 eV, or 28% of r²SCAN+rVV10's value.", "log10_of_the_desorption_rate_per_s": {"about": "Only an estimate, which takes the binding energy for the barrier. Its prefactor of 1e16 per second is assumed, and could be off by two or three powers of ten. Each 0.1 eV of error in the energy is about another, and r²SCAN+rVV10 mostly binds too strongly, so the true rate is probably higher, and may lie outside the range. A reaction may come first.", "150 °C": {"r²SCAN+rVV10": -43, "range_over_the_functionals": [-44, -27]}, "300 °C": {"r²SCAN+rVV10": -27, "range_over_the_functionals": [-28, -16]}}, "in_r²SCAN+rVV10": {"geometry": {"about": "A bond here is a distance within 0.4 Å of the sum of two covalent radii, or 0.3 Å with H.", "binding": "Its Ti is bonded to 2 O of the surface; 3 of its O are each bonded to 1 Ga of the surface.", "bonds_to_the_surface": {"adsorbate Ti (which had bonds to 4 O) to surface O (which had bonds to 2 Ga)": {"ang": [1.98], "bond_index_ICOBI": [0.61]}, "adsorbate Ti (which had bonds to 4 O) to surface O (which had bonds to 3 Ga)": {"ang": [2.0], "bond_index_ICOBI": [0.5]}, "adsorbate O (which had bonds to 1 C and 1 Ti) to surface Ga (which had bonds to 4 O)": {"ang": [1.9], "bond_index_ICOBI": [0.56]}, "adsorbate O (which had bonds to 1 C and 1 Ti) to surface Ga (which had bonds to 3 O)": {"ang": [1.93, 1.93], "bond_index_ICOBI": [0.54, 0.52]}}, "height_of_its_lowest_Ti_over_the_outermost_O_ang": 1.44, "its_most_changed_bonds_free_and_adsorbed_ang": {"Ti–O": [[1.814, 2.064], [1.806, 2.047], [1.801, 2.033], [1.796, 1.785]], "C–O": [[1.413, 1.459], [1.412, 1.453], [1.413, 1.453], [1.41, 1.421]], "C–H": [[1.091, 1.102], [1.099, 1.092], [1.093, 1.087], [1.093, 1.088]]}, "largest_move_in_the_slab_but_for_H_ang": {"Ga": 0.5}, "shortest_distance_to_its_periodic_images_ang": 6.21}, "parts_of_the_energy_eV": {"straining_the_slab": 2.22, "straining_the_adsorbate": 3.74, "between_its_periodic_images_without_the_slab": -0.01, "joining_the_two_in_those_shapes": -10.88}, "rVV10's_term_within_the_whole_eV": -1.18, "bader_charges_e": {"net_on_the_adsorbate's_atoms": 0.06, "at_its_closest_bonds_before_and_after": {"surface O (which had bonds to 2 Ga)": [-1.24, -1.26], "adsorbate Ti (which had bonds to 4 O)": [2.27, 2.34], "surface O (which had bonds to 3 Ga)": [-1.25, -1.3], "surface Ga (which had bonds to 4 O)": [1.92, 1.97]}}, "dipole_of_the_free_adsorbate_debye": 1.78, "shift_of_the_vacuum_level_on_adsorption_eV": -1.1, "other_relaxed_structures": [{"binding": "It is split into C9H21O3Ti (bonded to the surface's Ga and O) and C3H7O (bonded to the surface's Ga). Within the adsorbate 1 Ti–O bond opened. Within the slab 1 Ga–O bond opened.", "energy_from_the_same_zero_eV": -4.72}], "structure": {"about": "In Å, from the slab's nearest atom, with z along the outward normal.", "cell_ang": [[14.71, 0.0, 0.0], [-4.411, 14.015, 0.0], [0.0, 0.0, 32.0]], "adsorbate": ["Ti -1.30 2.41 1.68", "C 0.81 2.48 5.17", "C 0.68 3.35 3.94", "C 1.94 3.42 3.09", "O -0.42 2.93 3.14", "H -0.14 2.41 5.70", "H 1.16 1.48 4.93", "H 1.54 2.94 5.85", "H 0.42 4.37 4.27", "H 2.11 2.48 2.55", "H 1.85 4.23 2.35", "H 2.80 3.63 3.71", "C -5.10 2.31 3.06", "C -3.86 1.47 3.22", "C -4.17 0.04 3.61", "O -3.08 1.46 1.99", "H -4.86 3.33 2.77", "H -5.76 1.90 2.29", "H -5.64 2.34 4.01", "H -3.20 1.92 3.97", "H -3.27 -0.52 3.83", "H -4.81 0.04 4.50", "H -4.70 -0.46 2.80", "C 1.44 -0.42 3.18", "C -0.04 -0.18 2.94", "C -0.81 -1.47 2.78", "O -0.26 0.65 1.77", "H 1.57 -0.94 4.13", "H 1.84 -1.04 2.37", "H 2.01 0.50 3.20", "H -0.46 0.41 3.77", "H -0.34 -2.10 2.01", "H -1.84 -1.28 2.48", "H -0.81 -2.03 3.71", "C -1.10 5.93 2.29", "C -2.41 5.22 2.59", "C -2.60 4.89 4.06", "O -2.56 4.04 1.75", "H -0.95 6.80 2.93", "H -1.17 6.34 1.27", "H -0.24 5.27 2.44", "H -3.20 5.91 2.29", "H -2.54 5.81 4.64", "H -3.58 4.45 4.22", "H -1.85 4.20 4.43"], "nearest_atoms_of_the_slab": ["Ga 0.00 0.00 0.00", "Ga -3.41 0.69 0.25", "Ga -3.56 4.46 0.15", "O -0.28 3.43 0.33", "O -1.70 1.43 -0.01", "O -0.30 -3.42 0.26", "O -6.58 1.48 0.29", "O 1.43 -1.08 0.20", "O -3.44 6.23 0.09", "Ga 0.23 5.11 0.01", "O -1.89 8.46 0.27", "O 1.85 5.80 0.32", "O -0.78 5.96 -1.25", "O -5.29 3.84 0.19", "O -3.68 -1.05 0.31", "O 3.11 1.26 0.28", "Ga 3.30 4.70 -0.12", "Ga -2.51 6.99 -1.27", "Ga -1.05 2.60 -1.38", "O -2.66 3.70 -1.30", "O 0.52 1.30 -1.35", "Ga -0.33 9.24 -0.14", "Ga -1.13 -2.72 -1.19", "Ga -7.16 -0.10 -0.12", "O -4.21 1.43 -1.25", "Ga 1.12 -4.39 -0.16", "Ga -5.87 2.40 -1.19", "O -0.99 -0.89 -1.35"]}}, "orbital_levels_from_the_vacuum_eV": {"about": "A thin slab's edges differ from a thick crystal's, and may be those of either face. An empty level within 1.2 eV of the vacuum is left out.", "r²SCAN+rVV10": {"clean_slab_over_the_whole_zone": {"highest_filled": -6.42, "lowest_empty": -4.49}, "free_adsorbate": {"highest_filled": -6.15, "lowest_empty": -1.46}, "with_the_adsorbate_on_the_mesh": {"highest_filled": -5.31, "lowest_empty": -3.34, "shares_of_those_on_the_adsorbate": [0.0, 0.05]}}, "HSE06": {"clean_slab_over_the_whole_zone": {"highest_filled": -7.19, "lowest_empty": -4.09}, "free_adsorbate": {"highest_filled": -6.95}, "with_the_adsorbate_on_the_mesh": {"highest_filled": -6.11, "lowest_empty": -2.97, "shares_of_those_on_the_adsorbate": [0.0, 0.03]}}}, "runs_below": "They are those on the slab with its adsorbate, and any that ran out of memory. The references' had like inputs, and are left out with their warnings. The first steps were stopped after six on purpose, which the DFT code can call a failure.", "run_times": ["relaxations with a learned potential, and not DFT (225 atoms): 95 s on one shared H100.", "search for poses with the learned potential PET-MAD-S 1.6.0 and D3 (225 atoms): 4,467 s on 16 vCPUs (AMD EPYC).", "r²SCAN+rVV10 first steps from several poses in the DFT code, 3 runs (225 atoms): 474 to 1,094 s each on 8 vCPUs (AMD EPYC).", "r²SCAN+rVV10 relaxation, 2 runs (225 atoms): 633 to 1,056 s each on 8 vCPUs (AMD EPYC).", "r²SCAN+rVV10 single point, 2 runs (225 atoms): 220 to 457 s each on 16 vCPUs (AMD EPYC).", "rev-vdW-DF2 and RPBE single points (225 atoms): 225 s on 8 vCPUs (Intel Xeon).", "HSE06 single point (225 atoms): 755 s on 16 vCPUs (AMD EPYC).", "run in the DFT code that needed more memory: 4,428 s on 16 vCPUs (Intel Xeon).", "ωB97M-V single point (225 atoms): 1,521 s on 32 vCPUs (AMD EPYC)."]}